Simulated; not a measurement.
{"formula": "Ag2BiAuCl6", "space_group": "P1", "property": "relaxed structure and formation energy", "method": {"name": "r²SCAN+rVV10", "program": "dft"}, "notes": ["A learned potential took the relaxation's first steps, and DFT finished it. No distortion of lower symmetry was looked for, except any that an order of spins or orbitals brings, so the crystal may be unstable against one.", "The values with spin–orbit coupling rest on a further run, with no atom moved. All the others leave it out. In our tests on four compounds of Pb, formation energies lay 0.12 eV per atom below measured enthalpies on average without the coupling, and 0.03 below with it.", "The hull is built from a list of measured and predicted phases of these elements, in the same method. Most of those were relaxed by a learned potential and then loosely by DFT, which in a few left the potential's cell as it was.", "In our tests the cohesive energies of 22 transition metals missed by 0.4 eV per atom on average, and a compound carries its elements' errors in proportion.", "Without spin–orbit coupling, which lowers free atoms of Tl, Pb, Bi and Po, the cohesive energy is too high.", "A label such as Ag1 counts that element's sites, in the structure's order.", "The formation energy is relative to fcc Ag, rhombohedral Bi, fcc Au and Cl₂ molecules.", "Our list of phases has no other structure of this formula, so none was compared.", "r²SCAN+rVV10 puts Cu's and Ag's filled d levels too high, so such a compound's gap is typically 1 to 2 eV too narrow, and can close.", "With spin–orbit coupling a gap in r²SCAN+rVV10 is usually too narrow, so it needn't be nearer the real one than the gap without."], "caution": "Some of these results are doubtful; see the notes after them.", "values": {"formation_energy_eV_per_atom": -0.776, "energy_above_hull_meV_per_atom": 55, "cohesive_energy_eV_per_atom": 2.83, "band_gap_eV": 2.7, "gap_is_direct": false, "least_direct_gap_eV": 2.72, "density_g_per_cm3": 5.2, "volume_Å3_per_atom": 26.63, "magnetic_order": "none", "formation_energy_with_spin_orbit_eV_per_atom": -0.727, "band_gap_with_spin_orbit_eV": 2.03, "least_direct_gap_with_spin_orbit_eV": 2.06, "dimensions_of_bonding": 3, "is_polar": true, "nearest_neighbours_Å": {"Au–Cl": 2.3, "Ag–Cl": 2.5, "Bi–Cl": 2.63}, "neighbours": {"Ag1": "5 Cl at 2.56 to 3.10 Å and 1 Au at 2.85 Å [1 more Cl at 3.54 Å]", "Ag2": "4 Cl at 2.50 to 2.83 Å and 1 Au at 2.92 Å [AgCl₄, with angles of 86 to 142°]", "Bi": "6 Cl at 2.63 to 2.78 Å [BiCl₆ octahedron, angles 86 to 94°]", "Au": "2 Cl at 2.30 Å (179° apart) and 2 Ag at 2.85 and 2.92 Å [1 more Cl at 3.44 Å]", "Cl1 and Cl5": "2 Ag at 2.50 to 2.57 Å and 1 Bi at 2.74 to 2.77 Å", "Cl2 and Cl6": "1 Bi at 2.63 to 2.66 Å and 2 Ag at 2.66 to 2.86 Å", "Cl3": "1 Au at 2.30 Å and 1 Bi at 2.76 Å (Au–Cl–Bi 114°)", "Cl4": "1 Au at 2.30 Å, 1 Bi at 2.78 Å and 1 Ag at 3.10 Å"}, "shortest_distances_of_other_pairs_Å": {"Ag–Bi": 3.75, "Ag–Ag": 3.99}, "lowest_mixture_of_other_formulas": [{"formula": "AgCl", "space_group": "Fm-3m", "share_of_atoms": 0.4, "formation_energy_eV_per_atom": -0.673, "structure_is_from": "the Materials Project"}, {"formula": "BiCl3", "space_group": "Cmc2_1", "share_of_atoms": 0.267, "formation_energy_eV_per_atom": -1.23, "structure_is_from": "our own calculations"}, {"formula": "BiAuCl6", "space_group": "P-1", "share_of_atoms": 0.267, "formation_energy_eV_per_atom": -0.878, "structure_is_from": "the Materials Project"}, {"formula": "Au", "share_of_atoms": 0.067}], "energy_above_that_mixture_meV_per_atom": 55}, "structure": {"cell": {"a": 6.761, "b": 7.157, "c": 7.021, "alpha": 105.54, "beta": 116.04, "gamma": 104.48}, "sites": [["Ag", "1a", 0, 0, 0], ["Ag", "1a", 0.2844, 0.5848, 0.8992], ["Bi", "1a", 0.959, 0.5077, 0.2731], ["Au", "1a", 0.4627, 0.0032, 0.2731], ["Cl", "1a", -0.0546, 0.2979, 0.8751], ["Cl", "1a", 0.1716, 0.2883, 0.4658], ["Cl", "1a", 0.4225, 0.8197, 0.4865], ["Cl", "1a", 0.4977, 0.1837, 0.0546], ["Cl", "1a", 0.7294, 0.7312, 0.0602], ["Cl", "1a", 0.9376, 0.6859, 0.6438]], "relaxed_in": "r²SCAN+rVV10", "before_relaxation": {"source": "a calculated one from the Alexandria database", "space_group": "P1", "cell": {"a": 6.946, "b": 7.351, "c": 7.478, "alpha": 106.29, "beta": 112.83, "gamma": 107.02}, "sites": [["Ag", "1a", 0, 0, 0], ["Ag", "1a", 0.2951, 0.6055, 0.8865], ["Bi", "1a", 0.974, 0.5358, 0.2927], ["Au", "1a", 0.4588, 0.0208, 0.2621], ["Cl", "1a", 0.004, 0.3302, 0.9437], ["Cl", "1a", 0.1632, 0.3272, 0.4682], ["Cl", "1a", 0.42, 0.8633, 0.4811], ["Cl", "1a", 0.5203, 0.1976, 0.0634], ["Cl", "1a", 0.7386, 0.7362, 0.0699], ["Cl", "1a", 0.9654, 0.7, 0.663]]}}, "notes_on_the_results": {"notes": ["The crystal's relaxation moved far from the starting structure.", "Through its 5 Cl, Ag1 shares an edge with 1 Bi, and corners with 4 Ag (Ag–Cl–Ag 97 to 172°) and 3 Bi. Through its 4 Cl, Ag2 shares an edge with 1 Bi, and corners with 4 Ag (Ag–Cl–Ag 97 to 172°) and 2 Bi. Through its 6 Cl, Bi shares edges with 2 Ag, and corners with 5 Ag. That count leaves out Au.", "No moments survive from a start with parallel spins.", "The band gap is indirect, from Γ to a point near k = (−0.23, 0.08, 0.06). At their nearest, the two edges' k-points lie 0.22 Å⁻¹ apart. The least direct gap lies at a point near k = (−0.18, 0.07, 0.05). Here k is in the reciprocal axes of the conventional cell."], "on_the_method": {"known_error": "On compounds with a large volume per atom in our tests, it missed measured formation enthalpies by 0.06 eV per atom and volumes by 1.7% on average. Its competing phases and elements may have used any of our builds. Put on one zero, their energies agreed within 0.13 meV per atom in nine of ten, but about one magnetic run in fifty ended in another state."}}, "run_times": {"relaxation_and_ground_state": ["The learned potential PET-MAD, first guess at the structure, which DFT may not use (10 atoms): 13 s on 4 vCPUs (Intel Xeon).", "r²SCAN+rVV10 single point, 2 runs (10 atoms): 8 s (150 k-points) and 13 s (36 k-points, spin-polarised) on 16 vCPUs.", "r²SCAN+rVV10 single point (10 atoms, 3×3×3 k-mesh): 19 s on 4 vCPUs (Intel Xeon).", "r²SCAN+rVV10 relaxation, 2 runs (10 atoms): 6 s (48 k-points, 2 steps) and 30 s (36 k-points, 9 steps) on 16 vCPUs.", "r²SCAN+rVV10 single point with band energies, 3 runs (10 atoms, 48 k-points): from 12 s (bands at 30 k-points) to 22 s (bands at 113 k-points) on 16 vCPUs (Intel Xeon), summing to 47 s.", "r²SCAN+rVV10 single point with band energies (10 atoms, 48 k-points, bands at 23 k-points): 25 s on 4 vCPUs (Intel Xeon).", "r²SCAN+rVV10+SOC single point with band energies, 2 runs (10 atoms, 3×3×3 k-mesh): 20 s (bands at 14 k-points) and 22 s (with a search for the band edges over many further k-points) on 16 vCPUs (Intel Xeon).", "Together these used 43 vCPU-minutes."]}}